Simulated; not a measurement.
{"formula": "Gd2CuGa3", "space_group": "P3m1", "property": "electric field gradients and quadrupole couplings", "method": {"name": "r²SCAN", "program": "dft", "known_error": "In our tests on 74 crystals, none a known magnet or with a U, 83 quadrupole couplings lay typically 10% from the measured ones, but small ones can be far off, and in four salts with nearly degenerate d orbitals Fe's Mössbauer splittings were mostly 1.6 to 3 times too large."}, "notes": ["The gradients are for atoms at rest. Vzz is the tensor's principal value of largest size. A coupling is the size of eQVzz/h, for the isotope's tabulated quadrupole moment Q (Stone, IAEA, INDC(NDS)-0833, 2021). A site's number counts its element's sites in the structure's order.", "Spin–orbit coupling is left out, which can move the gradients at and beside Gd. In our tests it moved some heavy elements' by next to nothing, and Bi's in Bi₂Se₃ by over half.", "The gradient at Gd1 and Gd2 is less sure than the known error says: in our tests on three metals, Gd's was 0.4 to 1.6 times the measured one.", "The gradients are those of the magnetic state, whose order, uneven filling of the orbitals or slight distortion can give a site a gradient or an asymmetry that the structure's symmetry forbids. Where it makes a site's atoms differ, the largest is given. An NQR line leaves out the hyperfine field of that order, which would split it.", "The remaining notes are on the crystal's structure and ground state.", "r²SCAN can choose the wrong magnetic order in a metal."], "caution": "The crystal's structure or ground state is in some doubt; see the notes after the results.", "structure": {"cell": {"a": 4.359, "c": 7.366}, "sites": [["Gd", "1a", 0, 0, 0], ["Gd", "1a", 0, 0, 0.4685], ["Cu", "1b", "1/3", "2/3", 0.2031], ["Ga", "1b", "1/3", "2/3", 0.7762], ["Ga", "1c", "2/3", "1/3", 0.2508], ["Ga", "1c", "2/3", "1/3", 0.6901]], "relaxed_in": "r²SCAN", "starting_structure": "a calculated one, made by putting other elements into a structure from the Materials Project or the Crystallography Open Database and relaxing it with the learned potential PET-OMat"}, "values": {"sites": {"Gd1": {"Vzz_1e21_V_per_m2": -1.45, "asymmetry": 0.02, "isotope": "155Gd", "quadrupole_coupling_size_MHz": 44.4, "highest_NQR_line_MHz": 22.2}, "Gd2": {"Vzz_1e21_V_per_m2": -3.02, "asymmetry": 0.0, "isotope": "155Gd", "quadrupole_coupling_size_MHz": 92.8, "highest_NQR_line_MHz": 46.4}, "Cu": {"Vzz_1e21_V_per_m2": 5.03, "asymmetry": 0.02, "Vzz_axis": "along c", "isotope": "63Cu", "quadrupole_coupling_size_MHz": 26.8, "highest_NQR_line_MHz": 13.4}, "Ga1": {"Vzz_1e21_V_per_m2": 0.13, "asymmetry": 0.7, "isotope": "69Ga", "quadrupole_coupling_size_MHz": 0.55, "highest_NQR_line_MHz": 0.296}, "Ga2": {"Vzz_1e21_V_per_m2": 12.9, "asymmetry": 0.01, "isotope": "69Ga", "quadrupole_coupling_size_MHz": 53.3, "highest_NQR_line_MHz": 26.6}, "Ga3": {"Vzz_1e21_V_per_m2": 2.98, "asymmetry": 0.03, "isotope": "69Ga", "quadrupole_coupling_size_MHz": 12.3, "highest_NQR_line_MHz": 6.15}}}, "ground_state": {"method": "r²SCAN", "program": "dft", "energy_above_hull_meV_per_atom": 6, "magnetic_order": "antiferromagnetic"}, "notes_on_the_results": {"notes": ["By Löwdin's projections, Cu's d orbitals hold 9.67 electrons, and dxy + dx²−y² − (dxz + dyz)/2 − dz² is −0.05, with z along the axis of Vzz. These counts move charge from anions to cations, so they compare only between sites with like neighbours, and to about 0.03 electron. A positive imbalance makes Vzz more positive, but uneven p orbitals, which aren't counted, often outweigh it.", "At Gd1, Gd2, Ga1, Ga2 and Ga3, a coarser mesh of k-points may change the gradient by up to a quarter, or by 0.04 × 10²¹ V/m² where it is small.", "The remaining notes are on the crystal's structure and ground state.", "Another structure of this formula, one built by analogy with a form of Ho₂NiGa₃, in space group Cm, lies 6 meV per atom below the crystal."]}, "run_times": {"this_property": ["r²SCAN single point with electric field gradients, 2 runs (12 atoms, spin-polarised): 82 s (400 k-points) and 2.2 min (720 k-points) on 16 vCPUs (Intel Xeon).", "r²SCAN single point (12 atoms, 486 k-points, spin-polarised): 52 s on 16 vCPUs (AMD EPYC).", "Together these used 71 vCPU-minutes."]}}